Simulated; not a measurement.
{"material": "amorphous SiO₂/largely crystalline HfO₂ with an oxide layer of 75% Sn and 25% Nb", "family": "dipole layers between amorphous silica and largely crystalline hafnia", "design": {"dopant": "Sn", "codopant": "Nb", "share": 25}, "added_cations_1e14_per_cm2": {"Nb": 1.81, "Sn": 5.44}, "method": "Learned potentials made this structure. NEP89 quenched the two films, and PET-MAD relaxed them, and then, with every mass set to 25 u, melted the middle of the stack at 5000 K, held it at 3200 K for 4.5 ps, cooled it to 1400 K in 9 ps and then to 100 K, and relaxed it. r²SCAN at 500 eV (PAW, Γ point, dipole correction) then relaxed it for up to 12 steps, towards 0.12 eV/Å. Atoms tagged 0 stayed where the potentials put them, and those tagged 2 moved as one body. The undoped stacks' and crystalline oxides' values were calculated beforehand in the DFT code, with the same PAW files. A threshold shift is the vacuum step of a blank, which is the same stack with a layer of HfO₂, less this stack's.", "check_against_measurements": "This method missed its check: for six elements, differences between mean shifts were 0.32 V off, where 0.25 was allowed and predicting no change gives 0.44. That supports a large change's direction, and not its size. The other quantities are unchecked. No measured shift was compared for Nb. No measured shift was compared for Sn.", "limits": "There is no silicon channel, gate metal or fixed charge, and the layer was put at the interface by hand. The potentials have no explicit long-range electrostatics. PET-MAD's energies favour large dipoles more than r²SCAN's do, so it probably exaggerates differences between layers. The slab's free faces can set its gap. The melt's height is fixed by an assumed volume for each oxide, which the added thickness mostly repeats.", "note": "This is one small glass. Its step scatters from glass to glass by 0.6 to 1.2 V, depending on the layer, so only the mean of many is a prediction. A state's shares are as the DFT code divides it among the atoms, and another division would give other shares.", "zero_of_the_shifts": "The blank only adds HfO₂ to HfO₂, which should shift nothing, yet its vacuum step lies 0.26 ± 0.05 V from that of the stack with no layer, for an unknown cause. So the zero of these shifts is unsure by about that much, and those from the blank were mostly more negative than the measured ones. This layer's mean shift is negative from the blank and positive from the stack with no layer, so the calculation doesn't show which way it moves a threshold.", "threshold_shift_of_all_cells_V": {"mean": -0.129, "standard_error": 0.076, "cells": 112, "mean_from_the_stack_with_no_layer": 0.129}, "r2SCAN": {"vacuum_step_hafnia_less_silica_eV": 0.233, "slab_gap_eV": 1.457, "highest_filled_state_shares": {"O": 0.96, "Si": 0.0, "Hf": 0.04, "Sn": 0.0, "Nb": 0.0}, "lowest_empty_state_shares": {"O": 0.55, "Si": 0.01, "Hf": 0.04, "Sn": 0.39, "Nb": 0.0}, "threshold_shift_V": -1.585, "largest_force_left_eV_per_angstrom": 0.622, "dopants": {"Nb": {"effective_coordination_number": 4.94, "oxygen_bond_angstrom": 1.945, "share_of_its_oxygens_on_Si": 0.0, "share_of_its_oxygens_on_Hf": 0.92}, "Sn": {"effective_coordination_number": 4.95, "oxygen_bond_angstrom": 2.031, "share_of_its_oxygens_on_Si": 0.11, "share_of_its_oxygens_on_Hf": 0.85}}, "Si_O_Si_bridges": 46, "oxygens_on_one_Si": 4, "O_O_bonds": 0}, "structure_from_the_learned_potentials": {"cell_angstrom": [10.5, 10.5, 29.0], "elements": "O O O O Si O O Si O Si O Si O O O O O Si Si O O Si Si Si O Si O O O Si O O O Si Si O O O Si O Si O O Si O Si O O Si O O O O O Si O O O O O O Si O Si Si O O O Si O O Si O O Hf O O O O O Hf O Hf Hf O O O Hf Hf O Hf Hf O O Hf Hf O O O O O O O O O Hf O O Hf Hf O O O O O O O Hf O O O Hf Hf Hf O Hf Hf O O O Hf O O O Hf O O O Hf O Hf O Hf O O Sn Sn Sn Nb O O O O O O Sn O O O Sn Sn O O O O O O O Nb", "tags": "1110101011001110101010100111111101010000011100000000000110011100111100011122121222121121222221111111221212212122121121211121112222122112211121221111111111111111111111111", "positions_angstrom": [[0.604, 4.463, 10.198], [8.331, 8.121, 9.743], [8.891, 3.769, 11.601], [5.884, 2.443, 5.333], [3.083, 1.716, 11.276], [0.564, 1.267, 5.248], [6.998, 1.779, 11.772], [8.22, 1.629, 8.133], [8.083, 5.784, 9.238], [1.902, 5.43, 9.938], [4.979, 0.571, 7.098], [3.121, 4.092, 7.516], [6.151, 9.692, 11.932], [0.979, 9.369, 9.572], [9.406, 5.561, 15.973], [8.508, 2.124, 5.093], [10.13, 10.196, 11.594], [9.2, 8.319, 5.71], [1.782, 8.211, 8.839], [8.0, 7.351, 5.104], [5.621, 0.726, 9.764], [5.835, 0.018, 8.351], [8.457, 7.332, 11.212], [1.862, 1.843, 8.61], [3.276, 1.653, 5.464], [4.691, 7.687, 8.842], [8.372, 2.138, 9.634], [3.052, 4.928, 8.902], [7.088, 6.458, 11.5], [10.156, 4.772, 11.511], [6.552, 4.03, 10.429], [1.251, 6.772, 9.332], [7.012, 6.582, 7.381], [6.709, 5.615, 10.151], [3.934, 6.487, 6.002], [3.319, 8.317, 9.436], [9.583, 1.3, 7.33], [5.411, 6.386, 5.308], [4.66, 1.943, 6.282], [0.157, 7.94, 5.061], [6.974, 6.236, 5.78], [2.114, 0.43, 11.5], [3.122, 1.977, 9.642], [7.706, 2.931, 10.881], [1.915, 0.639, 7.518], [9.534, 1.0, 5.726], [1.792, 3.168, 7.648], [2.84, 7.321, 5.143], [8.152, 7.243, 8.341], [7.395, 0.229, 7.945], [2.162, 9.77, 5.257], [4.149, 7.168, 7.444], [7.429, 4.682, 5.461], [3.195, 5.057, 6.228], [1.643, 8.293, 5.64], [4.484, 1.33, 11.947], [5.413, 6.447, 9.601], [9.048, 9.944, 5.459], [7.467, 2.858, 7.375], [2.618, 5.586, 11.388], [2.554, 3.027, 12.022], [5.847, 0.656, 11.389], [4.41, 3.12, 7.372], [1.981, 0.748, 5.873], [2.265, 4.518, 12.595], [0.64, 1.43, 9.629], [5.71, 8.908, 8.547], [8.018, 9.248, 14.794], [7.337, 3.072, 5.767], [9.196, 7.953, 7.313], [1.437, 8.235, 7.237], [0.794, 0.102, 10.601], [0.558, 8.696, 20.261], [9.52, 2.74, 18.433], [2.211, 0.648, 23.511], [0.459, 7.047, 23.936], [8.803, 1.067, 16.495], [2.214, 9.895, 21.927], [7.508, 3.583, 20.341], [5.712, 9.902, 21.924], [9.21, 0.649, 23.509], [5.712, 7.375, 22.124], [3.669, 2.172, 18.337], [5.711, 0.652, 23.508], [7.983, 8.594, 17.53], [5.398, 2.986, 18.068], [5.711, 2.125, 22.118], [6.409, 8.48, 13.595], [7.462, 8.489, 22.407], [7.462, 4.607, 23.88], [5.711, 5.902, 23.512], [0.463, 3.234, 22.409], [3.962, 4.606, 23.884], [0.46, 3.657, 20.382], [1.481, 8.553, 16.286], [7.434, 1.19, 15.009], [0.67, 2.807, 16.277], [1.542, 1.174, 18.788], [7.257, 6.754, 15.115], [2.936, 9.45, 15.149], [0.461, 4.604, 23.881], [9.212, 7.37, 22.115], [3.965, 8.625, 20.269], [7.464, 7.049, 23.934], [5.325, 6.204, 19.048], [7.462, 3.239, 22.407], [2.211, 7.368, 22.121], [0.63, 4.6, 12.806], [3.96, 8.487, 22.411], [9.199, 4.519, 19.599], [7.462, 9.857, 23.882], [0.46, 9.854, 23.878], [7.471, 4.753, 18.035], [2.211, 2.118, 22.12], [3.633, 1.042, 16.633], [6.848, 0.929, 19.446], [3.959, 7.047, 23.939], [5.914, 4.278, 19.411], [9.212, 2.121, 22.12], [10.402, 7.854, 17.36], [3.885, 3.572, 20.159], [2.073, 4.62, 19.67], [3.961, 3.238, 22.409], [0.692, 4.864, 16.528], [9.009, 6.446, 19.649], [2.127, 9.97, 19.741], [2.211, 5.898, 23.513], [5.711, 4.653, 21.926], [3.961, 1.798, 23.935], [3.963, 9.856, 23.884], [7.149, 4.867, 16.056], [7.46, 1.799, 23.933], [9.209, 9.898, 21.924], [5.208, 5.039, 15.966], [8.873, 7.69, 15.921], [9.212, 4.647, 21.923], [0.461, 1.796, 23.939], [2.638, 6.478, 19.18], [4.652, 9.804, 16.253], [5.271, 9.139, 18.144], [9.211, 5.9, 23.507], [7.419, 8.764, 20.245], [0.462, 8.484, 22.406], [2.214, 4.646, 21.928], [6.324, 0.509, 16.637], [9.562, 9.693, 13.432], [3.899, 6.195, 15.108], [9.307, 8.328, 19.221], [4.094, 7.462, 18.58], [2.472, 8.976, 18.048], [2.542, 3.78, 17.904], [9.723, 6.342, 11.422], [3.07, 4.786, 13.928], [1.955, 6.385, 15.88], [0.397, 5.128, 18.389], [7.769, 0.107, 17.94], [4.807, 7.392, 13.827], [8.382, 8.32, 12.48], [3.918, 0.64, 19.722], [5.65, 9.973, 19.934], [2.174, 1.022, 14.993], [7.281, 3.13, 15.11], [8.96, 1.003, 13.761], [9.623, 10.369, 18.695], [10.495, 8.398, 14.677], [4.177, 7.621, 16.619], [5.658, 10.101, 14.502], [0.83, 0.033, 16.286], [0.012, 1.516, 17.548]]}, "structure_after_r2SCAN": {"cell_angstrom": [10.5, 10.5, 29.0], "elements": "O O O O Si O O Si O Si O Si O O O O O Si Si O O Si Si Si O Si O O O Si O O O Si Si O O O Si O Si O O Si O Si O O Si O O O O O Si O O O O O O Si O Si Si O O O Si O O Si O O Hf O O O O O Hf O Hf Hf O O O Hf Hf O Hf Hf O O Hf Hf O O O O O O O O O Hf O O Hf Hf O O O O O O O Hf O O O Hf Hf Hf O Hf Hf O O O Hf O O O Hf O O O Hf O Hf O Hf O O Sn Sn Sn Nb O O O O O O Sn O O O Sn Sn O O O O O O O Nb", "tags": "1110101011001110101010100111111101010000011100000000000110011100111100011122121222121121222221111111221212212122121121211121112222122112211121221111111111111111111111111", "positions_angstrom": [[0.529, 4.484, 10.134], [8.277, 8.151, 9.714], [8.761, 3.897, 11.503], [5.884, 2.443, 5.333], [2.857, 1.692, 11.423], [0.564, 1.267, 5.248], [6.809, 1.995, 11.836], [8.22, 1.629, 8.133], [8.065, 5.797, 9.241], [1.886, 5.383, 9.925], [4.979, 0.571, 7.098], [3.121, 4.092, 7.516], [6.213, 9.85, 11.655], [0.904, 9.368, 9.554], [9.221, 6.458, 15.644], [8.508, 2.124, 5.093], [9.725, 10.407, 11.185], [9.2, 8.319, 5.71], [1.756, 8.228, 8.84], [8.0, 7.351, 5.104], [5.552, 0.911, 9.668], [5.835, 0.018, 8.351], [8.428, 7.434, 11.216], [1.862, 1.843, 8.61], [3.276, 1.653, 5.464], [4.653, 7.732, 8.838], [8.267, 2.122, 9.658], [3.046, 4.928, 8.892], [7.08, 6.515, 11.496], [10.055, 4.856, 11.412], [6.437, 4.102, 10.344], [1.305, 6.782, 9.393], [7.012, 6.582, 7.381], [6.675, 5.692, 10.142], [3.934, 6.487, 6.002], [3.292, 8.41, 9.398], [9.583, 1.3, 7.33], [5.411, 6.386, 5.308], [4.66, 1.943, 6.282], [0.157, 7.94, 5.061], [6.974, 6.236, 5.78], [1.785, 0.483, 11.524], [2.948, 2.095, 9.822], [7.594, 3.038, 10.8], [1.915, 0.639, 7.518], [9.534, 1.0, 5.726], [1.792, 3.168, 7.648], [2.84, 7.321, 5.143], [8.152, 7.243, 8.341], [7.395, 0.229, 7.945], [2.162, 9.77, 5.257], [4.149, 7.168, 7.444], [7.429, 4.682, 5.461], [3.195, 5.057, 6.228], [1.643, 8.293, 5.64], [4.314, 1.275, 11.929], [5.372, 6.517, 9.623], [9.048, 9.944, 5.459], [7.467, 2.858, 7.375], [2.614, 5.346, 11.379], [2.411, 2.882, 12.509], [5.728, 0.799, 11.285], [4.41, 3.12, 7.372], [1.981, 0.748, 5.873], [2.106, 4.534, 12.691], [0.547, 1.479, 9.488], [5.692, 8.938, 8.582], [7.78, 10.028, 14.365], [7.337, 3.072, 5.767], [9.196, 7.953, 7.313], [1.437, 8.235, 7.237], [0.585, 0.164, 10.443], [0.344, 9.894, 19.7], [9.656, 4.13, 17.51], [2.032, 1.835, 23.002], [0.279, 8.234, 23.426], [8.514, 2.15, 16.008], [2.035, 11.082, 21.418], [7.354, 4.646, 19.824], [5.532, 11.089, 21.414], [9.031, 1.836, 23.0], [5.532, 8.562, 21.615], [3.54, 3.319, 17.873], [5.532, 1.839, 22.998], [7.82, 9.523, 17.063], [5.238, 4.107, 17.6], [5.532, 3.312, 21.608], [6.186, 8.657, 13.353], [7.283, 9.676, 21.898], [7.282, 5.794, 23.371], [5.532, 7.089, 23.003], [0.283, 4.422, 21.9], [3.783, 5.793, 23.374], [0.267, 4.72, 19.85], [1.35, 9.318, 15.91], [7.561, 2.258, 14.287], [0.594, 3.505, 15.585], [1.269, 2.178, 18.351], [7.04, 7.559, 14.854], [2.481, 10.68, 14.576], [0.282, 5.792, 23.371], [9.032, 8.557, 21.605], [3.838, 9.762, 19.712], [7.285, 8.236, 23.425], [5.23, 7.353, 18.49], [7.283, 4.426, 21.897], [2.032, 8.555, 21.612], [0.478, 4.619, 12.729], [3.781, 9.674, 21.902], [9.024, 5.664, 19.103], [7.282, 11.044, 23.373], [0.28, 11.041, 23.368], [7.342, 5.782, 17.622], [2.032, 3.305, 21.61], [3.383, 2.222, 16.061], [6.563, 1.975, 18.529], [3.78, 8.234, 23.43], [5.748, 5.409, 18.979], [9.033, 3.308, 21.61], [10.265, 8.898, 16.995], [3.698, 4.711, 19.619], [1.863, 5.756, 19.234], [3.781, 4.425, 21.9], [0.444, 5.57, 16.277], [8.742, 7.563, 19.145], [1.999, 11.036, 19.271], [2.031, 7.085, 23.003], [5.531, 5.84, 21.416], [3.781, 2.985, 23.426], [3.783, 11.043, 23.375], [6.99, 5.703, 15.679], [7.281, 2.986, 23.423], [9.03, 11.085, 21.415], [5.037, 5.89, 15.712], [8.766, 8.485, 15.574], [9.033, 5.834, 21.414], [0.282, 2.983, 23.429], [2.538, 7.604, 18.706], [4.322, 10.786, 15.688], [5.159, 10.259, 17.507], [9.032, 7.088, 22.997], [7.199, 9.919, 19.734], [0.283, 9.671, 21.897], [2.034, 5.834, 21.418], [6.055, 1.482, 15.544], [9.292, 10.236, 13.067], [3.565, 6.759, 14.798], [9.042, 9.466, 18.834], [3.948, 8.555, 18.054], [2.388, 10.14, 17.504], [2.207, 4.786, 17.432], [9.701, 6.437, 11.369], [2.772, 5.027, 14.04], [1.66, 7.151, 15.458], [0.295, 6.392, 18.016], [7.29, 0.934, 17.068], [4.587, 7.47, 13.276], [8.366, 8.447, 12.453], [3.751, 1.767, 19.179], [5.485, 11.113, 19.416], [1.712, 2.014, 14.91], [7.322, 4.154, 14.422], [9.222, 1.677, 13.349], [9.183, 11.544, 18.199], [10.373, 9.164, 14.38], [3.671, 8.605, 16.054], [5.091, 10.024, 14.126], [0.456, 0.932, 16.013], [-0.315, 2.344, 17.252]]}, "run_times": ["melt and quench of 2 cells with the learned potential PET-MAD, 64 runs (169 atoms): 3,264 to 5,570 s each on 4 vCPUs (AMD EPYC, Intel Xeon).", "r²SCAN relaxation, 126 runs (169 atoms): 157 to 1,310 s each on 16 vCPUs (AMD EPYC, Intel Xeon).", "HSE06 single point, 3 runs (169 atoms): 434 to 859 s each on 16 vCPUs (AMD EPYC, Intel Xeon)."]}